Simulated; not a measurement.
{"formula": "Sr3CaFe4O12", "space_group": "Amm2", "property": "relaxed structure and formation energy", "method": {"name": "r²SCAN+U (U = 2.5 eV on Fe)", "program": "dft", "known_error": "On oxides and halides with a U in our tests, it missed measured formation enthalpies by 0.03 eV per atom and volumes by 1% on average. Its competing phases and elements may have used any of our builds. Put on one zero, their energies agreed within 0.13 meV per atom in nine of ten, but about one magnetic run in fifty ended in another state."}, "notes": ["A learned potential took the relaxation's first steps, and DFT finished it. No distortion of lower symmetry was looked for, except any that an order of spins or orbitals brings, so the crystal may be unstable against one.", "The hull is built from a list of measured and predicted phases of these elements, in the same method. Most of those were relaxed by a learned potential and then loosely by DFT, which in a few left the potential's cell as it was.", "The energies of the metals with a U, and of O₂, F₂ and Cl₂, each have a shift that is fitted to measured formation enthalpies.", "The states at the Fermi level are averaged over about 0.1 eV.", "A label such as Sr1 counts that element's sites, in the structure's order.", "The formation energy is relative to fcc Sr (ferromagnetic in r²SCAN, unlike the real metal; the moments lower that metal by about 8 meV per Sr atom), fcc Ca, Fe's fitted energy and O₂'s fitted energy.", "r²SCAN+U can choose the wrong magnetic order, or give one to a crystal that really has none."], "caution": "Some of these results are doubtful; see the notes after them.", "values": {"formation_energy_eV_per_atom": -2.223, "energy_above_hull_meV_per_atom": 12, "band_gap_eV": 0.0, "states_at_fermi_level_per_eV_per_atom": 0.12, "unenhanced_sommerfeld_coefficient_mJ_per_K2_per_mol_of_atoms": 0.27, "density_g_per_cm3": 5.3, "volume_Å3_per_atom": 11.26, "magnetic_order": "ferromagnetic", "kind_of_order_is_decided_in_this_method": true, "net_moment_μB_per_formula_unit": 16.0, "dimensions_of_bonding": 3, "is_polar": true, "nearest_neighbours_Å": {"Fe–O": 1.91, "Ca–O": 2.51, "Sr–O": 2.6}, "neighbours": {"Sr1, Sr2 and Sr3": "12 O at 2.60 to 2.93 Å [SrO₁₂ cuboctahedron]", "Ca": "12 O at 2.51 to 2.92 Å [CaO₁₂ cuboctahedron]", "Fe": "6 O (1 at 1.91, 4 at 1.92 and 1 at 1.93 Å) [FeO₆ octahedron]", "O1, O2 and O5": "2 Fe at 1.92 Å (167 to 178° apart), 3 Sr at 2.60 to 2.93 Å and 1 Ca at 2.54 to 2.76 Å", "O3": "2 Fe at 1.93 Å (171° apart) and 4 Sr at 2.61 to 2.82 Å", "O4": "2 Fe at 1.91 Å (168° apart), 2 Ca at 2.51 and 2.92 Å and 2 Sr at 2.62 and 2.82 Å"}, "shortest_distances_of_other_pairs_Å": {"Ca–Fe": 3.29, "Sr–Fe": 3.31, "Fe–Fe": 3.8, "Sr–Ca": 3.81, "Sr–Sr": 3.82}, "lowest_mixture_of_other_formulas": [{"formula": "SrFeO3", "space_group": "Pm-3m", "share_of_atoms": 0.75, "formation_energy_eV_per_atom": -2.236, "structure_is_from": "the Materials Project"}, {"formula": "CaFeO3", "space_group": "Pnma", "share_of_atoms": 0.25, "formation_energy_eV_per_atom": -2.231, "structure_is_from": "the Materials Project"}], "energy_above_that_mixture_meV_per_atom": 12}, "structure": {"cell": {"a": 7.655, "b": 7.648, "c": 7.69}, "sites": [["Sr", "2a", 0, 0, 0.0018], ["Sr", "2a", 0, 0, 0.5], ["Sr", "2b", 0.5, 0, 0.5038], ["Ca", "2b", 0.5, 0, 0.0079], ["Fe", "8f", 0.2518, 0.25, 0.7528], ["O", "4c", 0.2315, 0, 0.2484], ["O", "4c", 0.2771, 0, 0.7633], ["O", "4d", 0, 0.2301, 0.7519], ["O", "4e", 0.5, 0.2238, 0.2462], ["O", "8f", 0.2529, 0.2464, 0.5026]], "relaxed_in": "r²SCAN+U (U = 2.5 eV on Fe)", "before_relaxation": {"source": "a calculated one from the Alexandria database", "space_group": "Amm2", "cell": {"a": 7.778, "b": 7.759, "c": 7.812}, "sites": [["Sr", "2a", 0, 0, 0], ["Sr", "2a", 0, 0, 0.4973], ["Sr", "2b", 0.5, 0, 0.5051], ["Ca", "2b", 0.5, 0, 0.0101], ["Fe", "8f", 0.2518, 0.2498, 0.7525], ["O", "4c", 0.2242, 0, 0.2443], ["O", "4c", 0.2856, 0, 0.7693], ["O", "4d", 0, 0.223, 0.7515], ["O", "4e", 0.5, 0.2154, 0.2438], ["O", "8f", 0.2524, 0.2412, 0.5024]]}}, "notes_on_the_results": {"notes": ["Through its 12 O, Sr1 shares faces with 4 Sr, 2 Ca and 8 Fe, and corners with 12 Sr. Through its 12 O, Sr2 shares faces with 6 Sr and 8 Fe, and corners with 4 Sr and 8 Ca. Through its 12 O, Sr3 shares faces with 2 Sr, 4 Ca and 8 Fe, and corners with 12 Sr. Through its 12 O, Ca shares faces with 6 Sr and 8 Fe, and corners with 8 Sr and 4 Ca. Through its 6 O, Fe shares faces with 6 Sr and 2 Ca, and corners with 6 Fe (Fe–O–Fe 167 to 178°).", "Another structure of this formula, one from the Materials Project in space group Pm, is level with the crystal, and has nearly the same volume.", "Occupations of the d shells' natural orbitals, out of 1 for each spin, with U = 2.5 eV on Fe: Fe, majority 1.00 × 3, 0.87 × 2 and minority 0.29 × 2, 0.17 × 2, 0.16.", "The electrons with a U may settle in several states, and this is the lowest that a search found in this cell.", "The crystal comes out as a metal with its U, which suits insulators: a U favours moments, and an order of charges or orbitals that would open a gap can be missed."]}, "run_times": {"relaxation_and_ground_state": ["The learned potential PET-OMat, first guess at the structure, which DFT may not use (20 atoms): 8 s on 4 vCPUs (AMD EPYC).", "r²SCAN+U single point, 17 runs (20 atoms): from 10 s (32 k-points, spin-polarised, light settings) to 41 s (100 k-points, spin-polarised, light settings) on 4 vCPUs (AMD EPYC), summing to 7.1 min.", "r²SCAN+U single point, 19 runs (spin-polarised): from 14 s (20 atoms, 96 k-points, light settings) to 70 s (40 atoms, 196 k-points) on 16 vCPUs (AMD EPYC), summing to 8.6 min.", "r²SCAN+U search for the lowest filling of the orbitals, 2 runs (20 atoms, 16 k-points, spin-polarised, light settings): 13 to 23 s each on 4 vCPUs (AMD EPYC).", "r²SCAN+U relaxation, 5 runs (spin-polarised): from 42 s (20 atoms, 192 k-points, 6 steps) to 1.8 min (40 atoms, 196 k-points, 4 steps) on 16 vCPUs (AMD EPYC), summing to 5.3 min.", "r²SCAN+U single point with band energies, 2 runs (20 atoms, 392 k-points, spin-polarised): 42 s (bands at 11 k-points) and 91 s (bands at 154 k-points) on 16 vCPUs (AMD EPYC).", "Together these used 4.8 vCPU-hours."]}}